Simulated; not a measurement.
{"formula": "RbAg2FeV2O8", "space_group": "P-3", "property": "dielectric response", "method": {"name": "r²SCAN+U (U = 2.5 eV on Fe and 1 eV on V) finite displacements for the vibrations and the Born charges, by forces and Berry phases, and HSE06 perturbation theory for the electronic permittivity, at 0 K, in its magnetic order and averaged over that order's domains", "program": "dft", "known_error": "In our tests of this method on magnetic insulators in which HSE06 gave a value, most of them with a U, the electronic permittivity was typically 5% from the measured one (12 crystals, whose mean errors reached 10%), and the static one typically 7% (15, many measured at room temperature, whose mean errors reached 21%)."}, "notes": ["Perturbation theory here doesn't take r²SCAN with spin, so the electronic permittivity is HSE06's, on the same structure.", "The indices and the reflectance, at normal incidence, hold well below the gap and above the vibrations, and the polarisability is by Clausius and Mossotti's relation. A single permittivity is a mean over directions, and the single index and the reflectance follow from the mean electronic permittivity. The principal indices are listed lowest first, and the birefringence is their spread.", "Tensors have x along a and y in the plane of a and b, and a Born tensor is that of the atom at its site's listed position, with a row for each direction of the field. An element's sites are numbered in the structure's order.", "The listed frequencies are harmonic, at Γ and transverse, with each degenerate set given once. Stability away from Γ wasn't calculated.", "The remaining notes are on the crystal's structure and ground state.", "In our tests on oxides, the gap in r²SCAN with a U missed measured ones by 0.5 eV on average, and was about as often too wide as too narrow.", "r²SCAN+U can choose the wrong magnetic order, or give one to a crystal that really has none."], "structure": {"cell": {"a": 5.465, "c": 7.428}, "sites": [["Rb", "1a", 0, 0, 0], ["Ag", "2d", "1/3", "2/3", 0.2673], ["Fe", "1b", 0, 0, 0.5], ["V", "2d", "1/3", "2/3", 0.7304], ["O", "2d", "1/3", "2/3", 0.9534], ["O", "6g", 0.0787, 0.332, 0.6572]], "relaxed_in": "r²SCAN+U (U = 2.5 eV on Fe and 1 eV on V)", "starting_structure": "a calculated one from the Materials Project"}, "values": {"static_permittivity": 12.0, "electronic_permittivity": 4.38, "ionic_permittivity": 7.63, "refractive_index": 2.09, "principal_refractive_indices": [2.068, 2.105, 2.105], "birefringence": 0.037, "reflectance_below_the_gap": 0.125, "electronic_polarisability_Å3_per_formula_unit": 24.3, "static_permittivity_tensor": [[12.7, 0, 0], [0, 12.7, 0], [0, 0, 10.7]], "electronic_permittivity_tensor": [[4.43, 0, 0], [0, 4.43, 0], [0, 0, 4.28]], "born_charges_e": [{"site": "Rb", "mean": 1.29, "tensor": [[1.28, 0.04, 0], [-0.04, 1.28, 0], [0, 0, 1.32]]}, {"site": "Ag", "mean": 1.22, "tensor": [[1.16, -0.11, 0], [0.11, 1.16, 0], [0, 0, 1.32]]}, {"site": "Fe", "mean": 5.02, "tensor": [[5.27, 0.8, 0], [-0.8, 5.27, 0], [0, 0, 4.52]]}, {"site": "V", "mean": 4.28, "tensor": [[4.48, -0.19, 0], [0.19, 4.48, 0], [0, 0, 3.89]]}, {"site": "O1", "mean": -1.69, "tensor": [[-0.82, 0.04, 0], [-0.04, -0.82, 0], [0, 0, -3.43]]}, {"site": "O2", "mean": -2.32, "tensor": [[-1.56, -0.49, -0.03], [-0.38, -3.84, -1.24], [0, -1.19, -1.57]]}], "infrared_active_frequencies_cm-1": [81, 85, 109, 121, 160, 229, 255, 295, 326, 380, 415, 729, 793, 909], "permittivity_that_each_adds": [0.22, 0.31, 0.39, 0.82, 0.07, 3.0, 0.32, 0.03, 0.4, 0.3, 0.27, 1.13, 0.27, 0.11], "other_optical_frequencies_cm-1": [63, 68, 135, 184, 190, 313, 352, 354, 399, 711, 857, 925], "highest_polar_longitudinal_frequency_cm-1": 968}, "ground_state": {"method": "r²SCAN+U", "program": "dft", "energy_above_hull_meV_per_atom": 0, "magnetic_order": "antiferromagnetic"}, "notes_on_the_results": {"notes": ["Of the 7.63 that the ions add to the mean permittivity, 3.00 comes from the vibration at 229 cm⁻¹ (kinetic energy 68% Fe and 26% O), 1.13 from that at 729 cm⁻¹ (66% O and 33% V) and 0.82 from that at 121 cm⁻¹ (60% Rb, 21% O and 13% V). The lowest vibration that adds 0.1 or more is at 81 cm⁻¹ (84% Rb and 11% Ag), and adds 0.22. The polar vibrations' mean frequency, weighted by what each adds and taken over inverse squares, is 178 cm⁻¹.", "The lowest optical vibration's kinetic energy is 95% Ag, and the highest one's 73% O and 27% V.", "The structure's symmetry forbids piezoelectricity.", "For comparison, the crystal was relaxed again and calculated wholly in PBEsol, with a U of 3.5 eV on Fe and 2.4 eV on V. Its volume there is 1.7% smaller. Its gap on the k-mesh is then 1.68 eV. That gives a mean electronic permittivity of 5.72 and a static one of 14.0, with the lowest vibration at 64 cm⁻¹. That relaxation, and any run in PBEsol with phonons or Berry phases, count in this record's times, but not in its values."]}, "run_times": {"this_property": ["r²SCAN+U finite-difference Γ-point phonons with their ground state (28 atoms, 45 k-points, spin-polarised): 91 min on 16 vCPUs (Intel Xeon).", "r²SCAN+U single point with Berry-phase polarisation, 26 runs (28 atoms, 96 k-points, spin-polarised): 1.8 to 12 min each on 16 vCPUs, summing to 1.9 h.", "r²SCAN+U single point with Berry-phase polarisation, 17 runs (28 atoms, 96 k-points, spin-polarised): 31 to 37 s each on one H100 GPU, summing to 9.2 min.", "HSE06 single point (28 atoms, 12 k-points, spin-polarised): 41 s on 16 vCPUs (AMD EPYC).", "HSE06 DFPT permittivity and Born charges with their ground state (28 atoms, 12 k-points, spin-polarised): 12 min on 32 vCPUs (AMD EPYC).", "PBEsol+U single point, 2 runs (28 atoms, spin-polarised): 11 s (36 k-points) and 18 s (96 k-points) on 16 vCPUs (AMD EPYC).", "PBEsol+U relaxation (28 atoms, 36 k-points, spin-polarised, 6 steps): 21 s on 16 vCPUs (AMD EPYC).", "PBEsol+U single point with band energies, 3 runs (28 atoms, 96 k-points, spin-polarised): from 28 s (bands at 34 k-points) to 66 s (bands at 117 k-points) on 16 vCPUs (AMD EPYC), summing to 2.4 min.", "PBEsol+U DFPT Γ-point phonons, permittivity and Born charges with their ground state (28 atoms, 45 k-points, further k-points of its own for the field's response, spin-polarised): 3.6 min on 16 vCPUs (AMD EPYC).", "Together these used 64 vCPU-hours and 9.2 min of an H100."]}}